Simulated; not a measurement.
{"series": "Capture at the (+1/0) level of As_Si in silicon, alone and with a neighbouring defect", "what_changes": "the neighbour", "about": "These values are gathered from the members' own records, and the series may have further members that aren't given here. A pair of members is compared in the methods that have both. The methods disagree on it if two put it in opposite orders, each by more than any stated margin, and it's otherwise too close to tell if one is within that margin. Signs are counted likewise. A percentage is null where the mean size is within the margin. Agreement between methods doesn't show that they're right.", "quantities": [{"quantity": "the level above the valence band, in eV", "methods_and_checks": ["DFT, in supercells of 120 to 224 sites, with the screened hybrid HSE06, r²SCAN with 1/ε∞ of exact exchange (DD-r²SCAN), the middle-range hybrid HISS and plain r²SCAN. Each has its own band edges and its own curves, along the line between the two charges' minima. A small v is a vacancy. HSE06's levels passed their lab check, missing 55 measured ones, mostly in Si, Ge and GaN, by 0.13 eV on average (10% of the gap), while HISS's and r²SCAN's failed it. HSE06's differences within a host missed by 0.14 eV, nearly their own mean size, its only three in oxides were about 0.4 eV too shallow, and no gate oxide or silicon nitride was checked."], "members": [{"member": "As_Si–v_Si", "note": "Its own record has further notes.", "HISS": 0.31}, {"member": "As_Si–C_Si", "note": "Its own record has further notes.", "HSE06": 0.66, "DD-r²SCAN": 0.5, "HISS": 0.77, "r²SCAN": 0.3}, {"member": "As_Si–N_i", "note": "+1 is never the stable charge. It's outside the gap in r²SCAN.", "HSE06": 0.09, "DD-r²SCAN": 0.09, "HISS": 0.25}, {"member": "As_Si–Si_i", "note": "Its own record has further notes. In As_Si–Si_i(+1), As has left its site. In As_Si–Si_i(0), As has left its site.", "DD-r²SCAN": 0.29, "HISS": 0.46, "r²SCAN": 0.13}, {"member": "As_Si–S_Si", "note": "Its own record has further notes.", "HSE06": 1.06, "DD-r²SCAN": 0.99, "HISS": 1.36, "r²SCAN": 0.71}, {"member": "As_Si–Ni_i", "note": "Its own record has further notes.", "HSE06": 1.11, "DD-r²SCAN": 1.05, "HISS": 1.4, "r²SCAN": 0.74}, {"member": "As_Si–As_Si", "note": "Its own record has further notes. In As_Si–As_Si(0), As has left its site.", "HSE06": 0.85, "DD-r²SCAN": 0.87, "HISS": 1.09, "r²SCAN": 0.65}, {"member": "As_Si–Se_Si", "HSE06": 1.0, "DD-r²SCAN": 0.93, "HISS": 1.29, "r²SCAN": 0.65}, {"member": "As_Si–Sb_Si", "note": "Its own record has further notes. In As_Si–Sb_Si(0), As has left its site.", "HSE06": 0.84, "DD-r²SCAN": 0.87, "HISS": 1.1, "r²SCAN": 0.67}, {"member": "As_Si–Pt_Si", "DD-r²SCAN": 0.56, "HISS": 0.72, "r²SCAN": 0.41}]}, {"quantity": "the mean of the two charges' relaxation energies, in eV", "methods_and_checks": ["DFT, in supercells of 120 to 224 sites, with the screened hybrid HSE06, r²SCAN with 1/ε∞ of exact exchange (DD-r²SCAN), the middle-range hybrid HISS and plain r²SCAN. Each has its own band edges and its own curves, along the line between the two charges' minima. A small v is a vacancy. These missed their lab check: 20 in HSE06, mostly in GaN, were too large by 0.17 eV on average (53% of their mean), as an offset and not a factor, though changes within a host were good to 28%."], "members": [{"member": "As_Si–v_Si", "note": "Its own record has further notes.", "HSE06": 0.14, "HISS": 0.18}, {"member": "As_Si–C_Si", "note": "Its own record has further notes. HSE06's, DD-r²SCAN's, HISS's and r²SCAN's rest on an extended curve.", "HISS": 0.75, "r²SCAN": 0.46}, {"member": "As_Si–N_i", "note": "+1 is never the stable charge. HSE06's, DD-r²SCAN's and r²SCAN's rest on an extended curve.", "DD-r²SCAN": 0.36, "HISS": 0.47, "r²SCAN": 0.31}, {"member": "As_Si–Si_i", "note": "Its own record has further notes. In As_Si–Si_i(+1), As has left its site. In As_Si–Si_i(0), As has left its site.", "HSE06": 0.3, "DD-r²SCAN": 0.3, "HISS": 0.37, "r²SCAN": 0.26}, {"member": "As_Si–S_Si", "note": "Its own record has further notes.", "HSE06": 0.02, "DD-r²SCAN": 0.03, "HISS": 0.02, "r²SCAN": 0.02}, {"member": "As_Si–Ni_i", "note": "Its own record has further notes.", "HSE06": 0.01, "DD-r²SCAN": 0.01, "HISS": 0.01, "r²SCAN": 0.01}, {"member": "As_Si–As_Si", "note": "Its own record has further notes. In As_Si–As_Si(0), As has left its site.", "DD-r²SCAN": 0.4, "HISS": 0.47, "r²SCAN": 0.35}, {"member": "As_Si–Se_Si", "HSE06": 0.03, "DD-r²SCAN": 0.04, "HISS": 0.03, "r²SCAN": 0.03}, {"member": "As_Si–Sb_Si", "note": "Its own record has further notes. In As_Si–Sb_Si(0), As has left its site. HSE06's, DD-r²SCAN's, HISS's and r²SCAN's rest on an extended curve.", "HSE06": 0.51, "DD-r²SCAN": 0.47, "HISS": 0.52}, {"member": "As_Si–Pt_Si", "HSE06": 0.13, "DD-r²SCAN": 0.12, "HISS": 0.14, "r²SCAN": 0.09}]}, {"quantity": "the classical barrier to capturing an electron, in eV, where the level is in the gap and the curves give one under 2.5"}, {"quantity": "the classical barrier to capturing a hole, in eV, where the level is in the gap and the curves give one under 2.5", "methods_and_checks": ["DFT, in supercells of 120 to 224 sites, with the screened hybrid HSE06, r²SCAN with 1/ε∞ of exact exchange (DD-r²SCAN), the middle-range hybrid HISS and plain r²SCAN. Each has its own band edges and its own curves, along the line between the two charges' minima. A small v is a vacancy. These missed their lab check: half of 16 in HSE06 were 0.12 to 2.3 eV where the measured activation energy is under 0.09, so a high one doesn't show that the real capture is slow."], "members": [{"member": "As_Si–v_Si", "note": "Its own record has further notes.", "HSE06": 0.01, "HISS": 0.04}, {"member": "As_Si–C_Si", "note": "Its own record has further notes.", "HSE06": 0.0, "DD-r²SCAN": 0.01, "HISS": 0.0, "r²SCAN": 0.04}, {"member": "As_Si–N_i", "note": "+1 is never the stable charge.", "HSE06": 0.05, "DD-r²SCAN": 0.05, "HISS": 0.02}, {"member": "As_Si–Si_i", "note": "Its own record has further notes. In As_Si–Si_i(+1), As has left its site. In As_Si–Si_i(0), As has left its site.", "HSE06": 0.05, "DD-r²SCAN": 0.0, "r²SCAN": 0.04}, {"member": "As_Si–S_Si", "note": "Its own record has further notes. HSE06's is over 2.5."}, {"member": "As_Si–Ni_i", "note": "Its own record has further notes. HSE06's is over 2.5."}, {"member": "As_Si–As_Si", "note": "Its own record has further notes. In As_Si–As_Si(0), As has left its site. HSE06's and DD-r²SCAN's rest on an extended curve.", "HSE06": 0.0, "DD-r²SCAN": 0.01, "HISS": 0.07, "r²SCAN": 0.0}, {"member": "As_Si–Se_Si", "note": "HSE06's is over 2.5."}, {"member": "As_Si–Sb_Si", "note": "Its own record has further notes. In As_Si–Sb_Si(0), As has left its site. HSE06's, DD-r²SCAN's and HISS's rest on an extended curve.", "HSE06": 0.02, "DD-r²SCAN": 0.02, "r²SCAN": 0.0}, {"member": "As_Si–Pt_Si", "note": "HSE06's, DD-r²SCAN's, HISS's and r²SCAN's rest on an extended curve."}]}]}